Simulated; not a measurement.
{"formula": "Ca2MgSb2", "space_group": "P2_1/c", "property": "electric field gradients and quadrupole couplings", "method": {"name": "r²SCAN+rVV10", "program": "dft", "known_error": "In our tests on 74 crystals, 83 quadrupole couplings of various elements lay typically 10% from the measured ones, and within 25% four times in five, though small ones can be far off."}, "notes": ["The gradients are for atoms at rest. Vzz is the tensor's principal value of largest size. A coupling is the size of eQVzz/h, for the isotope's tabulated quadrupole moment Q (Stone, IAEA, INDC(NDS)-0833, 2021). A site's number counts its element's sites in the structure's order.", "Spin–orbit coupling is left out, which can move the gradients at and beside Sb. In our tests it moved some heavy elements' by next to nothing, and Bi's in Bi₂Se₃ by over half.", "The remaining notes are on the crystal's structure and ground state.", "Without spin–orbit coupling, a narrow gap in r²SCAN+rVV10 of a compound of Sb, Te, Hg or Tl can be too wide as well as too narrow.", "With spin–orbit coupling a gap in r²SCAN+rVV10 is usually too narrow, so it needn't be nearer the real one than the gap without."], "caution": "Some of these results are doubtful; see the notes after them.", "values": {"sites": {"Ca1": {"Vzz_1e21_V_per_m2": 1.42, "asymmetry": 0.95, "isotope": "43Ca", "quadrupole_coupling_size_MHz": 1.4, "highest_NQR_line_MHz": 0.271}, "Ca2": {"Vzz_1e21_V_per_m2": 1.27, "asymmetry": 0.93, "isotope": "43Ca", "quadrupole_coupling_size_MHz": 1.26, "highest_NQR_line_MHz": 0.244}, "Mg": {"Vzz_1e21_V_per_m2": 0.95, "asymmetry": 0.58, "isotope": "25Mg", "quadrupole_coupling_size_MHz": 4.56, "highest_NQR_line_MHz": 1.29}, "Sb1": {"Vzz_1e21_V_per_m2": 5.15, "asymmetry": 0.72, "Vzz_axis": "towards a neighbouring Mg", "isotope": "121Sb", "quadrupole_coupling_size_MHz": 67.6, "highest_NQR_line_MHz": 18.7}, "Sb2": {"Vzz_1e21_V_per_m2": 4.97, "asymmetry": 0.64, "Vzz_axis": "at 42° to its shortest bond (to Mg)", "isotope": "121Sb", "quadrupole_coupling_size_MHz": 65.2, "highest_NQR_line_MHz": 18.3}}}, "structure": {"cell": {"a": 9.492, "b": 8.151, "c": 7.705, "beta": 92.82}, "sites": [["Ca", "4e", 0.0881, 0.2507, 0.0111], ["Ca", "4e", 0.3395, 0.7037, 0.4881], ["Mg", "4e", 0.377, 0.087, 0.3411], ["Sb", "4e", 0.1255, 0.5681, 0.7519], ["Sb", "4e", 0.3781, 0.0905, 0.723]], "relaxed_in": "r²SCAN+rVV10", "starting_structure": "a calculated one from the Alexandria database"}, "ground_state": {"method": "r²SCAN+rVV10", "program": "dft", "energy_above_hull_meV_per_atom": 27, "magnetic_order": "none"}, "notes_on_the_results": {"notes": ["By Löwdin's projections, Sb1's p orbital along the axis of Vzz holds 1.46 electrons, and the two across it 1.49 each on average; Sb2's p orbital along the axis of Vzz holds 1.52 electrons, and the two across it 1.54 each on average. These counts move charge from anions to cations, so they compare only between sites with like neighbours, and to about 0.03 electron. In our tests an imbalance of under 0.2 electron followed the gradient poorly.", "Where the asymmetry is near 1, Vzz's sign and axis say little.", "The remaining notes are on the crystal's structure and ground state.", "The crystal lies 27 meV per atom above another structure of this formula, one from OQMD in space group Cmc2_1."]}, "run_times": {"this_property": ["r²SCAN+rVV10 single point with electric field gradients (20 atoms, 72 k-points): 17 s on 16 vCPUs (AMD EPYC).", "r²SCAN+rVV10 single point (20 atoms, 72 k-points): 25 s on 16 vCPUs (AMD EPYC).", "Together these used 11 vCPU-minutes."]}}